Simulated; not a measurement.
{"formula": "Ba2Ag2SeSF2", "space_group": "P4mm", "property": "band gap under pressure", "method": {"name": "r²SCAN, from cells of slightly less and more volume with the shape and atoms relaxed, at 0 K", "program": "dft", "known_error": "In our tests of r²SCAN on nine mostly stiff crystals without moments, the gap's dE/d ln V was on average 1.0 eV from the measured one and its dE/dP 7 meV per GPa, though a soft crystal's error per GPa can be many times that."}, "notes": ["The remaining notes are on the crystal's structure and ground state.", "r²SCAN puts Cu's and Ag's filled d levels too high, so such a compound's gap is typically 0.6 to 1.1 eV too narrow, and can close."], "structure": {"cell": {"a": 4.297, "c": 9.445}, "sites": [["Ag", "2c", 0.5, 0, 0], ["Ba", "1a", 0, 0, 0.3258], ["Ba", "1b", 0.5, 0.5, 0.6508], ["Se", "1a", 0, 0, 0.8144], ["S", "1b", 0.5, 0.5, 0.1718], ["F", "2c", 0.5, 0, 0.4889]], "relaxed_in": "r²SCAN", "starting_structure": "a calculated one from the Open Quantum Materials Database"}, "values": {"gap_slope_with_pressure_meV_per_GPa": 49.6, "gap_slope_with_log_volume_eV": -2.72, "least_direct_gap_slope_with_log_volume_eV": -2.72, "hydrostatic_bulk_modulus_GPa": 54.9}, "ground_state": {"method": "r²SCAN", "program": "dft", "energy_above_hull_meV_per_atom": 2, "band_gap_eV": 1.81, "magnetic_order": "none"}, "notes_on_the_results": {"notes": ["With 2% less and more volume (steps of 0.02 in ln V), and the shape and atoms relaxed, the pressure changes by +1.15 and −1.05 GPa, which is a bulk modulus of 54.9 GPa. Each 1% of volume changes a by 0.26% and c by 0.48%.", "The r²SCAN gap changes by +54 meV when squeezed and by −54 meV when stretched, so dE/d ln V is −2.72 eV and dE/dP is 49.6 meV per GPa.", "The gap stays direct, so the least direct gap has nearly the same slope."]}, "run_times": {"this_property": ["r²SCAN relaxation in a fixed cell, 7 runs (8 atoms, 216 k-points): from 19 s (1 step) to 41 s (3 steps) on 4 vCPUs (AMD EPYC), summing to 3.2 min.", "r²SCAN single point with band energies, 3 runs (8 atoms, 64 k-points, bands at 30 k-points): 14 to 16 s each on 4 vCPUs (AMD EPYC), summing to 46 s.", "Together these used 16 vCPU-minutes."]}}